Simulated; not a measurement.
{"formula": "CsRbSe2", "space_group": "P-62m", "property": "relaxed structure and formation energy", "method": {"name": "r²SCAN+rVV10", "program": "dft"}, "notes": ["A learned potential took the relaxation's first steps, and DFT finished it. No distortion of lower symmetry was looked for, except any that an order of spins or orbitals brings, so the crystal may be unstable against one.", "The hull is built from a list of measured and predicted phases of these elements, in the same method. Most of those were relaxed by a learned potential and then loosely by DFT, which in a few left the potential's cell as it was.", "A label such as Se1 counts that element's sites, in the structure's order.", "The formation energy is relative to bcc Cs, bcc Rb and trigonal Se.", "Our list of phases has no other structure of this formula, so none was compared.", "The gap in r²SCAN+rVV10 is typically 20 to 30% too narrow, by our tests."], "structure": {"cell": {"a": 9.441, "c": 6.386}, "sites": [["Cs", "3f", 0.3571, 0, 0], ["Rb", "3g", 0.6881, 0, 0.5], ["Se", "2e", 0, 0, 0.1887], ["Se", "4h", "1/3", "2/3", 0.3118]], "relaxed_in": "r²SCAN+rVV10", "before_relaxation": {"source": "a calculated one from the Open Quantum Materials Database", "space_group": "P-62m", "cell": {"a": 9.549, "c": 6.548}, "sites": [["Cs", "3f", 0.3542, 0, 0], ["Rb", "3g", 0.6881, 0, 0.5], ["Se", "2e", 0, 0, 0.1864], ["Se", "4h", "1/3", "2/3", 0.3148]]}}, "values": {"formation_energy_eV_per_atom": -1.125, "energy_above_hull_meV_per_atom": 24, "cohesive_energy_eV_per_atom": 2.88, "band_gap_eV": 1.33, "gap_is_direct": false, "least_direct_gap_eV": 1.4, "density_g_per_cm3": 3.8, "volume_Å3_per_atom": 41.08, "magnetic_order": "none", "dimensions_of_bonding": 3, "is_polar": false, "nearest_neighbours_Å": {"Se–Se": 2.4, "Rb–Se": 3.47, "Cs–Se": 3.58}, "neighbours": {"Cs": "6 Se (2 at 3.58 and 4 at 3.64 Å)", "Rb": "6 Se (4 at 3.47 and 2 at 3.55 Å)", "Se1": "1 Se at 2.41 Å, 3 Rb at 3.55 Å and 3 Cs at 3.58 Å", "Se2": "1 Se at 2.40 Å, 3 Rb at 3.47 Å and 3 Cs at 3.64 Å"}, "lowest_mixture_of_other_formulas": [{"formula": "Cs2Se2", "space_group": "Pbam", "share_of_atoms": 0.5, "formation_energy_eV_per_atom": -1.179, "structure_is_by_analogy": true}, {"formula": "Rb2Se2", "space_group": "Pbam", "share_of_atoms": 0.5, "formation_energy_eV_per_atom": -1.117, "structure_is_by_analogy": true}], "energy_above_that_mixture_meV_per_atom": 24}, "notes_on_the_results": {"notes": ["The relaxed crystal is itself among the listed phases, one from OQMD.", "No moments survive from a start with parallel spins.", "The band gap is indirect, from K to A. The least direct gap lies at A."], "on_the_method": {"known_error": "On compounds with a large volume per atom in our tests, it missed measured formation enthalpies by 0.06 eV per atom and volumes by 1.7% on average. Its competing phases and elements may have used any of our builds. Put on one zero, their energies agreed within 0.13 meV per atom in nine of ten, but about one magnetic run in fifty ended in another state."}}, "run_times": {"relaxation_and_ground_state": ["The learned potential PET-MAD, first guess at the structure, which DFT may not use (12 atoms): 9 s on 4 vCPUs (Intel Xeon).", "r²SCAN+rVV10 single point (12 atoms, 36 k-points, spin-polarised): 17 s on 4 vCPUs (AMD EPYC).", "r²SCAN+rVV10 relaxation (12 atoms, 36 k-points, 6 steps): 21 s on 4 vCPUs (AMD EPYC).", "r²SCAN+rVV10 relaxation (12 atoms, 96 k-points, 2 steps): 8 s on 16 vCPUs (AMD EPYC).", "r²SCAN+rVV10 single point with band energies (12 atoms, 36 k-points, bands at 45 k-points): 19 s on 16 vCPUs (Intel Xeon).", "r²SCAN+rVV10 single point with band energies (12 atoms, 36 k-points, bands at 21 k-points): 55 s on 4 vCPUs (Intel Xeon).", "Together these used 14 vCPU-minutes."]}}